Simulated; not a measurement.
{"formula": "BaSr8In2", "space_group": "C2/m", "property": "orbital make-up of the electronic states", "method": {"name": "r²SCAN, with Löwdin's projections of the states", "program": "our DFT code", "known_error": "In our tests on 61 crystals, our DFT code and VASP agreed within 0.05 eV on a centre and 1 point on a share nine times in ten, but another choice of orbitals often changes a share by 10 to 60% of itself, and typically moves a centre by 0.1 eV, or by 0.3 for an early metal's d and 0.7 for a metal's p."}, "notes": ["Our DFT code projects the states on free atoms' orbitals, made orthogonal by Löwdin's method, and our own script averages over energy, so counts and shares are approximate.", "A shell's centre is the mean energy of the middle 80% of its filled states, over all its element's atoms, and its marks are the means around their 10% and 90% points. Its count includes its share of the bonds, so a formally empty shell has one too.", "Energies are from the Fermi level, and states are counted down to −17 eV. A shell may have gaps between its marks, so its centre is a mean and needn't be a level. Weight in a distant band can pull a mark far out, and the centre too.", "Densities of states are of both spins, and are converged to about 5%, except beside narrow peaks and in dips. Those at the Fermi level are averaged over about 0.1 eV, so beside a steep edge they take in its tail.", "The rest of the states lies in shells that aren't named, such as most elements' outer s, or in no orbital, as between the atoms. Most metals' empty p shells aren't projected on, so their neighbours' counts and shares take in part of that weight.", "The empty d shells of Ba and Sr are projected on for the shares, and not for the counts.", "The d shells of Ba and Sr are wide enough to take in part of the neighbours' states, so their weight at the Fermi level can be too high.", "These states are calculated without spin–orbit coupling, which would split Ba 5p and In 5p."], "caution": "The crystal's structure or ground state is in some doubt; see the notes after the results.", "structure": {"cell": {"a": 21.634, "b": 5.5, "c": 9.735, "beta": 112.66}, "sites": [["Ba", "2a", 0, 0, 0], ["Sr", "4i", 0.1076, 0, 0.4956], ["Sr", "4i", 0.1847, 0, 0.9388], ["Sr", "4i", 0.3089, 0, 0.698], ["Sr", "4i", 0.4526, 0, 0.269], ["In", "4i", 0.2987, 0, 0.3036]], "relaxed_in": "r²SCAN", "starting_structure": "a calculated one from the Alexandria database"}, "values": {"filled_shells": {"Ba 5p": {"electrons_per_atom": 6.0, "centre_eV": -14.75, "lower_mark_eV": -14.8, "upper_mark_eV": -14.7}, "In 5s": {"electrons_per_atom": 1.7, "centre_eV": -5.02, "lower_mark_eV": -5.4, "upper_mark_eV": -2.7}, "In 5p": {"electrons_per_atom": 3.7, "centre_eV": -0.89, "lower_mark_eV": -2.0, "upper_mark_eV": -0.2}}, "states_at_the_fermi_level_per_eV_per_atom": 0.71, "mean_states_per_eV_per_atom_in_ranges_from_the_fermi_level": {"−1.5 to 0 eV": 0.84, "−0.3 to 0 eV": 1.06, "0 to 0.3 eV": 0.71, "0 to 1.5 eV": 1.23}, "shares_at_the_fermi_level_percent": {"Sr 4d": 53, "In 5p": 19, "Ba 5d": 12, "In 5s": 1, "the rest": 16}, "states_at_the_fermi_level_per_eV_per_atom_of_its_element": {"Ba 5d": 0.93, "Sr 4d": 0.52, "In 5s": 0.02, "In 5p": 0.74}}, "ground_state": {"method": "r²SCAN", "program": "our DFT code", "energy_above_hull_meV_per_atom": 54, "magnetic_order": "ferromagnetic", "kind_of_order_is_decided_in_this_method": false}, "notes_on_the_results": {"notes": ["Within 1.5 eV of the Fermi level the density of states, per eV and atom and averaged over about 0.1 eV, is highest (1.69) at +1.35 eV. Within 1.5 eV of the Fermi level it is lowest (0.45) at the lower end of that range.", "The remaining notes are on the crystal's structure and ground state.", "The magnetic order is undecided, since no order with opposed spins was tried. DFT often gives a metal weak moments that the real one lacks, so this one's may not be real."]}, "run_times": {"this_property": ["Our DFT code, r²SCAN single point with density of states, 2 runs (11 atoms, 196 k-points, 1,352-point k-mesh for the density of states, spin-polarised): 24 to 25 min each on 16 vCPUs (AMD EPYC).", "Our DFT code, r²SCAN single point with density of states, 2 runs (11 atoms, 600 k-points, 1,352-point k-mesh for the density of states, spin-polarised): 14 to 15 min each on 32 vCPUs (AMD EPYC).", "Together these used 28 vCPU-hours.", "Of these, the runs added for the analysis of the shells (methods run: r²SCAN) used 14 vCPU-hours.", "Of these, the runs added for the analysis of the Fermi level (methods run: r²SCAN) used 15 vCPU-hours.", "A calculation may also rest on runs that weren't added for it."]}}